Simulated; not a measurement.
{"formula": "Ba3SiO", "space_group": "C2/m", "property": "Bader charges", "method": {"name": "r²SCAN+rVV10, with Bader's analysis of the density", "program": "our DFT code", "known_error": "In our tests on over 100 crystals, our DFT code's and VASP's mean charges of an element differed by 0.01 e in the median, and by about 0.3 e at most, in perchlorates, where our DFT code's match a calculation with all the electrons."}, "notes": ["Sites are numbered by element in the order of the structure's list, and are given only where an element's atoms differ by 0.05 e or more.", "A Bader charge is not an oxidation state: in a salt it's usually smaller, and in an alloy it also counts how the atoms share the space.", "Our own script averages the atoms' charges, and gives any maximum of the density on a bond between two like atoms of a non-metal or metalloid to those atoms.", "Electrons between the atoms, as in an electride, count as an atom's unless the density has a maximum there."], "caution": "The crystal's structure or ground state is in some doubt; see the notes after the results.", "structure": {"cell": {"a": 14.937, "b": 4.902, "c": 10.263, "beta": 106.63}, "sites": [["Ba", "4i", -0.0037, 0, 0.3076], ["Ba", "4i", 0.2449, 0, 0.6612], ["Ba", "4i", 0.3454, 0, 0.0699], ["Si", "4i", 0.4141, 0, 0.4691], ["O", "4i", 0.1948, 0, 0.8742]], "relaxed_in": "r²SCAN+rVV10", "starting_structure": "a calculated one from the Alexandria database"}, "values": {"mean_charges_e": {"Ba": 1.03, "Si": -1.61, "O": -1.47}, "charges_of_unlike_sites_e": {"Ba1": 0.96, "Ba2": 1.11, "Ba3": 1.01}, "mean_basin_volumes_Å3": {"Ba": 40.3, "Si": 40.5, "O": 18.6}}, "ground_state": {"method": "r²SCAN+rVV10", "program": "our DFT code", "energy_above_hull_meV_per_atom": 116, "magnetic_order": "none"}, "notes_on_the_results": {"notes": ["The remaining notes are on the crystal's structure and ground state.", "The crystal's strongest bonds, judged by their lengths, formed layers before its relaxation, and now form a three-dimensional network.", "The crystal lies 116 meV per atom above another structure of this formula, one from the Materials Project in space group Pnma."]}, "run_times": {"this_property": ["Our DFT code, r²SCAN+rVV10 single point with Bader charges (10 atoms, 288 k-points): 15 s on 16 vCPUs (AMD EPYC)."]}}